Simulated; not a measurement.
{"formula": "La3AgGeS7", "space_group": "P6_3", "property": "elastic stiffness", "method": {"name": "r²SCAN, from the stresses under strains of about 1% with the atoms relaxed, at 0 K", "program": "dft", "known_error": "In our tests of r²SCAN on semiconductors and insulators without moments, the bulk modulus was typically 6% from the measured one (167 crystals), and the shear modulus 4%, mostly too high (57)."}, "notes": ["The constants are the independent ones, in Voigt's notation, with x along a and y in the plane of a and b.", "The first three moduli are a polycrystal's, as Hill's means of Reuss's and Voigt's bounds, and they give the sound speeds and the Debye temperature. The hydrostatic bulk modulus is a single crystal's, in the limit of zero pressure. The minimum conductivity is Cahill's estimate of what vibrations alone would carry in the same solid fully disordered, at high temperature, and isn't the crystal's.", "An elastically stable crystal can still have unstable vibrations.", "The remaining notes are on the crystal's structure and ground state.", "r²SCAN puts Cu's and Ag's filled d levels too high, so such a compound's gap is typically 0.6 to 1.1 eV too narrow, and can close."], "values": {"bulk_modulus_GPa": 65.0, "shear_modulus_GPa": 33.3, "young_modulus_GPa": 85.3, "poisson_ratio": 0.28, "elastically_stable": true, "elastic_constants_GPa": {"C11": 107, "C12": 36.9, "C13": 47.1, "C33": 109, "C44": 33.8}, "density_g_per_cm3": 4.86, "hydrostatic_bulk_modulus_GPa": 64.9, "bulk_modulus_bounds_GPa": [64.9, 65.1], "shear_modulus_bounds_GPa": [33.2, 33.4], "universal_anisotropy_index": 0.04, "bulk_over_shear_modulus": 1.95, "young_moduli_along_x_y_z_GPa": [83.9, 83.9, 77.8], "linear_compressibilities_along_x_y_z_per_TPa": [5.47, 5.47, 4.47], "longitudinal_sound_speed_km_per_s": 4.74, "transverse_sound_speed_km_per_s": 2.62, "mean_sound_speed_km_per_s": 2.92, "debye_temperature_K": 304, "minimum_lattice_thermal_conductivity_W_per_m_K": 0.68}, "measured": ["Measured: density 4.966 g/cm³ (hexagonal, calculated from X-ray cell).", "Measured: density 4.966 g/cm³ (hexagonal, X-ray density)."], "structure": {"cell": {"a": 10.502, "c": 5.877}, "sites": [["Ag", "2a", 0, 0, 0], ["La", "6c", 0.1238, 0.359, 0.0424], ["Ge", "2b", "1/3", "2/3", 0.6284], ["S", "2b", "1/3", "2/3", 0.2566], ["S", "6c", 0.0908, 0.2646, 0.5275], ["S", "6c", 0.1114, 0.5892, 0.7787]], "relaxed_in": "r²SCAN", "starting_structure": "a calculated one from the Materials Project"}, "ground_state": {"method": "r²SCAN", "program": "dft", "energy_above_hull_meV_per_atom": 0, "magnetic_order": "none"}, "run_times": {"this_property": ["r²SCAN relaxation in a fixed cell for the elastic constants, 5 runs (24 atoms, 45 k-points): from 19 s (3 steps) to 86 s (5 steps) on 16 vCPUs, summing to 4.3 min."]}}